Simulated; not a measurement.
{"formula": "AlTi4N3", "space_group": "P6_3/mmc", "property": "the elastic constants, and the bulk, shear and Young's moduli", "method": {"name": "small strains, starting from the crystal as relaxed in SCAN", "program": "VASP 6.6.1", "run_in": "SCAN", "as_run": ["VASP strained the relaxed crystal, in SCAN."], "in_general": "The cell is strained slightly along each independent direction, its atoms are relaxed, and the elastic constants are read from the stresses, in the ground state's own method and magnetic order. The moduli are Hill's means for a dense polycrystal at 0 K. They say how a perfect crystal gives at first, and nothing of when it yields or breaks. Our DFT code, VASP or ABINIT gives the forces and stresses, and our own scripts fit the constants to them. Outside our DFT code they also relax the atoms, and they correct VASP's stress for its cutoff."}, "notes": ["VASP strained the relaxed crystal, in SCAN."], "structure": {"cell": {"a": 2.976, "c": 23.347}, "sites": [["Al", "2c", "1/3", "2/3", 0.25], ["Ti", "4e", 0, 0, 0.1544], ["Ti", "4f", "1/3", "2/3", 0.0539], ["N", "2a", 0, 0, 0], ["N", "4f", "1/3", "2/3", 0.6053]], "relaxed_in": "SCAN", "starting_structure": "a measured one from the Crystallography Open Database"}, "values": {"bulk_modulus_in_GPa": 214, "shear_modulus_in_GPa": 164, "Young's_modulus_in_GPa": 392}, "notes_on_the_results": {"notes": ["Elastic constants in GPa (atoms relaxed under strains of about 2%, x along a and y in the plane of a and b): C₁₁ = 441, C₁₂ = 110, C₁₃ = 109, C₃₃ = 391, C₄₄ = 171.", "A polycrystal, by Hill's mean: bulk modulus 214 GPa, shear modulus 164 GPa, Young's modulus 392 GPa, Poisson's ratio 0.19."]}, "run_times": {"this_calculation": ["The learned potential PET-OMat, finite-difference Hessian to precondition DFT's relaxation, 4 runs (16 atoms): 10 to 11 s each on 4 vCPUs (AMD EPYC), summing to 42 s.", "VASP, SCAN relaxation in a fixed cell for the elastic constants, 2 runs (16 atoms, 1,083 k-points, 3 steps): 13 to 19 min each on 16 vCPUs.", "VASP, SCAN relaxation in a fixed cell for the elastic constants, 2 runs (16 atoms, 1,083 k-points): 48 min (4 steps) and 72 min (9 steps) on 32 vCPUs.", "Together these used 72 vCPU-hours."]}}